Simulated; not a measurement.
{"material": "CuPd(110) on B-ended HfB₂(0001) (aluminium diboride structure)", "family": "metal films on borides", "design": {"metal": "CuPd(110)", "substrate": "HfB2(0001):B"}, "interface": "CuPd(110) on B-ended HfB₂(0001) (aluminium diboride structure)", "metal_structure": "caesium chloride", "model": "A clean film on a clean face, at 0 K. It is strained to a common cell with at least six of its atoms to a layer, and never to a smaller one or a multiple of that, even where the two lattices match, so it usually meets the face at many different sites. The work of adhesion is the work to part them, or twice the metal's surface energy if that is less. The contact angle follows from it by the Young–Dupré equation.", "method": "r²SCAN+rVV10 with PAW at 450 eV, in the DFT code. The learned potential PET-MAD searched for the face's reconstruction and the film's placing, and DFT relaxed the lowest that it found, with the ceramic's lower half held and the film's outer layers rigid. There is no dipole correction. Each material's crystal and surface energy, and an insulator's band edges, were calculated once beforehand, and aren't among this design's timed runs.", "check_against_measurements": {"summary": "The work of adhesion was compared with published wetting, mostly read at second hand (Samsonov 1973, Passerone 2006 and 2007, and others). Nearly all is of liquid drops, whose works were divided by 0.78, the median ratio of the liquids' measured tensions to the calculated surface energies. On 18 pairs, changes were 1.21 J/m² off, against 1.36 for predicting none. All 18 were calculated to wet fully, though 13 were measured at over 90°, perhaps on oxidised faces. Each value is then twice the metal's surface energy, whatever the substrate. With one disputed pair, Cu on TiB₂, the method is no better than predicting no change. The height is unchecked. Those pairs are all on TiB₂, ZrB₂ and HfB₂, so the other borides are unchecked, as are films of Sb, Bi and compounds.", "properties": {"work of adhesion": {"bar": "missed, with an error in a change of 1.21 J/m² where at most 0.45 was allowed, and 55% of signs right where 80% were needed", "least_change_taken_as_resolved": "1.3 J/m²"}}}, "known_limit": "The work to part is the strained film's, while the metal's surface energy is the unstrained one. The contact angle, the cap on the work of adhesion and any interface energy therefore mix the two, and may be biased where the strain changes the film's area by over 5%, as it does in this cell. The size of that bias wasn't calculated.", "warnings": ["The film is perfectly ordered, and none of its elements is let gather at a face. Its contact angle is only formal."], "work_of_adhesion_J_per_m2": 3.9, "work_to_part_J_per_m2": 4.28, "work_to_part_before_sides_relax_J_per_m2": 4.51, "work_to_part_by_PET_MAD_J_per_m2": 3.41, "given_back_as_sides_relax_J_per_m2": {"film": 0.16, "ceramic": 0.07}, "contact_angle_degrees": 0, "metal_surface_energy_J_per_m2": 1.95, "ceramic_surface_energy_mean_of_both_faces_J_per_m2": 4.41, "first_layer_above_highest_ceramic_atom_angstrom": 1.8, "first_layer_to_nearest_ceramic_atom": {"Cu–Hf": {"least_angstrom": 3.45, "mean_angstrom": 3.7, "film_atoms": 7, "film_atoms_near_the_least": 4, "near_means_within_angstrom": 0.35}, "Cu–B": {"least_angstrom": 2.07, "mean_angstrom": 2.12, "film_atoms": 7, "film_atoms_near_the_least": 7, "near_means_within_angstrom": 0.35}, "Pd–Hf": {"least_angstrom": 3.18, "mean_angstrom": 3.67, "film_atoms": 7, "film_atoms_near_the_least": 2, "near_means_within_angstrom": 0.35}, "Pd–B": {"least_angstrom": 2.1, "mean_angstrom": 2.18, "film_atoms": 7, "film_atoms_near_the_least": 7, "near_means_within_angstrom": 0.35}}, "in_the_top_angstrom_of_a_cell_of_the_bare_face": "2 B", "area_angstrom2": 93.5, "film_principal_strains": [0.0698, 0.0033], "angle_as_laid_between_film_shortest_in_plane_bond_and_face_shortest_repeat_degrees": 17.5, "k_mesh": [5, 2, 1], "crystals": ["CuPd is indexed in Pm-3m, with a = 2.966 Å, as DFT relaxed it. It started from the Crystallography Open Database's entry 9008813, which PET-MAD relaxed first."], "structure_relaxed_by_PET_MAD": {"cell_angstrom": [[0.0, 5.425, 0.0], [-17.228, -2.713, 0.0], [0.0, 0.0, 27.673]], "elements": ["Hf", "Hf", "Hf", "Hf", "Hf", "Hf", "Hf", "Hf", "Hf", "Hf", "Hf", "B", "B", "B", "B", "B", "B", "B", "B", "B", "B", "B", "B", "B", "B", "B", "B", "B", "B", "B", "B", "B", "B", "Hf", "Hf", "Hf", "Hf", "Hf", "Hf", "Hf", "Hf", "Hf", "Hf", "Hf", "B", "B", "B", "B", "B", "B", "B", "B", "B", "B", "B", "B", "B", "B", "B", "B", "B", "B", "B", "B", "B", "B", "Hf", "Hf", "Hf", "Hf", "Hf", "Hf", "Hf", "Hf", "Hf", "Hf", "Hf", "B", "B", "B", "B", "B", "B", "B", "B", "B", "B", "B", "B", "B", "B", "B", "B", "B", "B", "B", "B", "B", "B", "Pd", "Pd", "Pd", "Pd", "Pd", "Pd", "Pd", "Cu", "Cu", "Cu", "Cu", "Cu", "Cu", "Cu", "Pd", "Pd", "Pd", "Pd", "Pd", "Pd", "Pd", "Cu", "Cu", "Cu", "Cu", "Cu", "Cu", "Cu", "Pd", "Pd", "Pd", "Pd", "Pd", "Pd", "Pd", "Cu", "Cu", "Cu", "Cu", "Cu", "Cu", "Cu", "Pd", "Pd", "Pd", "Pd", "Pd", "Pd", "Pd", "Cu", "Cu", "Cu", "Cu", "Cu", "Cu", "Cu"], "positions_angstrom": [[-15.662, 0.0, 5.5], [-12.529, 0.0, 5.5], [-14.095, 2.713, 5.5], [-9.397, 0.0, 5.5], [-10.963, 2.713, 5.5], [-6.264, 0.0, 5.5], [-7.831, 2.713, 5.5], [-3.132, 0.0, 5.5], [-4.698, 2.713, 5.5], [-17.228, -2.713, 5.5], [-1.566, 2.713, 5.5], [-15.661, 1.808, 7.176], [-12.529, 1.808, 7.176], [-14.095, -0.904, 7.176], [-9.396, 1.808, 7.176], [-10.962, -0.904, 7.176], [-6.264, 1.808, 7.176], [-7.83, -0.904, 7.176], [-3.132, 1.808, 7.176], [-4.698, 4.521, 7.176], [-17.227, -0.904, 7.176], [-1.566, 4.521, 7.176], [-14.096, 0.905, 7.176], [-10.964, 0.905, 7.176], [-12.53, -1.808, 7.176], [-7.831, 0.905, 7.176], [-9.398, 3.617, 7.176], [-4.699, 0.905, 7.176], [-6.265, 3.617, 7.176], [-1.567, 0.905, 7.176], [-3.133, 3.617, 7.176], [-15.662, -1.808, 7.176], [-0.0, 3.617, 7.176], [-15.662, 0.0, 8.914], [-12.529, 0.0, 8.914], [-14.096, 2.713, 8.914], [-9.397, -0.0, 8.914], [-10.963, 2.713, 8.914], [-6.265, 0.0, 8.914], [-7.831, 2.713, 8.914], [-3.132, 0.0, 8.914], [-4.698, 2.713, 8.914], [0.0, 0.0, 8.914], [-1.566, 2.713, 8.914], [-15.657, 1.808, 10.662], [-12.53, 1.809, 10.658], [-14.093, -0.903, 10.663], [-9.396, 1.809, 10.651], [-10.963, -0.904, 10.655], [-6.26, 1.808, 10.656], [-7.827, -0.905, 10.657], [-3.131, 1.806, 10.654], [-4.7, 4.519, 10.658], [0.003, 1.807, 10.66], [-1.565, 4.516, 10.655], [-14.092, 0.907, 10.662], [-10.963, 0.905, 10.66], [-12.528, -1.807, 10.66], [-7.828, 0.904, 10.652], [-9.397, 3.618, 10.653], [-4.697, 0.902, 10.658], [-6.26, 3.619, 10.653], [-1.566, 0.901, 10.657], [-3.13, 3.614, 10.66], [-15.657, -1.808, 10.659], [0.002, 3.614, 10.658], [-15.658, 0.004, 12.4], [-12.521, 0.006, 12.402], [-14.092, 2.722, 12.426], [-9.392, 0.008, 12.387], [-10.964, 2.717, 12.401], [-6.269, 0.008, 12.41], [-7.827, 2.71, 12.374], [-3.138, -0.001, 12.39], [-4.69, 2.706, 12.405], [0.004, -0.003, 12.385], [-1.561, 2.704, 12.411], [-15.675, 1.811, 14.087], [-12.516, 1.801, 14.083], [-14.082, -0.875, 14.1], [-9.399, 1.826, 14.019], [-10.908, -0.918, 14.046], [-6.274, 1.842, 14.11], [-7.826, -0.923, 14.13], [-3.132, 1.782, 14.082], [-4.714, 4.501, 14.039], [-17.216, -0.916, 14.103], [-1.572, 4.503, 14.016], [-14.098, 0.908, 14.079], [-10.947, 0.905, 14.122], [-12.483, -1.788, 14.122], [-7.846, 0.914, 14.109], [-9.371, 3.607, 14.022], [-4.704, 0.897, 14.127], [-6.264, 3.621, 13.982], [-1.562, 0.845, 14.084], [-3.141, 3.616, 14.134], [-15.667, -1.798, 14.08], [-0.01, 3.619, 14.065], [-1.592, 2.312, 15.768], [-16.429, 1.121, 16.097], [-4.137, -0.324, 16.011], [-8.994, 1.467, 16.087], [-6.627, 3.334, 16.047], [-11.496, -0.367, 16.018], [-14.05, 2.809, 15.684], [-4.194, 2.4, 15.83], [-1.578, 5.045, 15.989], [-6.548, 0.608, 15.839], [-11.441, 2.362, 15.832], [-9.057, -1.224, 15.991], [-14.025, 0.106, 16.029], [-16.471, -1.59, 16.056], [-2.856, 3.637, 17.974], [-0.386, 0.086, 18.113], [-5.341, 1.576, 17.995], [-10.3, 3.174, 18.021], [-7.764, -0.279, 18.017], [-12.7, 1.246, 17.986], [-15.201, -0.67, 18.09], [-2.82, 0.967, 17.919], [-0.442, 2.763, 18.066], [-5.342, 4.279, 18.089], [-10.237, 0.449, 18.086], [-7.806, 2.448, 18.113], [-12.789, -1.516, 17.936], [-15.112, 2.085, 18.031], [-1.643, 1.834, 20.075], [-16.409, 1.059, 20.075], [-4.104, -0.104, 20.075], [-9.026, 1.447, 20.075], [-6.565, 3.384, 20.075], [-11.487, -0.491, 20.075], [-13.948, 2.997, 20.075], [-4.104, 2.609, 20.075], [-1.643, 4.547, 20.075], [-6.565, 0.672, 20.075], [-11.487, 2.222, 20.075], [-9.026, -1.266, 20.075], [-13.948, 0.284, 20.075], [-16.409, -1.654, 20.075], [-2.873, 3.578, 22.172], [-0.412, 0.09, 22.172], [-5.334, 1.64, 22.172], [-10.257, 3.19, 22.172], [-7.795, -0.297, 22.172], [-12.718, 1.253, 22.172], [-15.179, -0.685, 22.172], [-2.873, 0.865, 22.173], [-0.412, 2.803, 22.173], [-5.334, 4.353, 22.173], [-10.256, 0.478, 22.173], [-7.795, 2.415, 22.173], [-12.718, -1.46, 22.173], [-15.179, 2.028, 22.173]]}, "structure_relaxed_by_DFT": {"cell_angstrom": [[0.0, 5.425, 0.0], [-17.228, -2.713, 0.0], [0.0, 0.0, 27.673]], "elements": ["Hf", "Hf", "Hf", "Hf", "Hf", "Hf", "Hf", "Hf", "Hf", "Hf", "Hf", "B", "B", "B", "B", "B", "B", "B", "B", "B", "B", "B", "B", "B", "B", "B", "B", "B", "B", "B", "B", "B", "B", "Hf", "Hf", "Hf", "Hf", "Hf", "Hf", "Hf", "Hf", "Hf", "Hf", "Hf", "B", "B", "B", "B", "B", "B", "B", "B", "B", "B", "B", "B", "B", "B", "B", "B", "B", "B", "B", "B", "B", "B", "Hf", "Hf", "Hf", "Hf", "Hf", "Hf", "Hf", "Hf", "Hf", "Hf", "Hf", "B", "B", "B", "B", "B", "B", "B", "B", "B", "B", "B", "B", "B", "B", "B", "B", "B", "B", "B", "B", "B", "B", "Pd", "Pd", "Pd", "Pd", "Pd", "Pd", "Pd", "Cu", "Cu", "Cu", "Cu", "Cu", "Cu", "Cu", "Pd", "Pd", "Pd", "Pd", "Pd", "Pd", "Pd", "Cu", "Cu", "Cu", "Cu", "Cu", "Cu", "Cu", "Pd", "Pd", "Pd", "Pd", "Pd", "Pd", "Pd", "Cu", "Cu", "Cu", "Cu", "Cu", "Cu", "Cu", "Pd", "Pd", "Pd", "Pd", "Pd", "Pd", "Pd", "Cu", "Cu", "Cu", "Cu", "Cu", "Cu", "Cu"], "positions_angstrom": [[-15.662, 0.0, 5.5], [-12.529, 0.0, 5.5], [-14.095, 2.713, 5.5], [-9.397, 0.0, 5.5], [-10.963, 2.713, 5.5], [-6.264, 0.0, 5.5], [-7.831, 2.713, 5.5], [-3.132, 0.0, 5.5], [-4.698, 2.713, 5.5], [-17.228, -2.713, 5.5], [-1.566, 2.713, 5.5], [-15.661, 1.808, 7.176], [-12.529, 1.808, 7.176], [-14.095, -0.904, 7.176], [-9.396, 1.808, 7.176], [-10.962, -0.904, 7.176], [-6.264, 1.808, 7.176], [-7.83, -0.904, 7.176], [-3.132, 1.808, 7.176], [-4.698, 4.521, 7.176], [-17.227, -0.904, 7.176], [-1.566, 4.521, 7.176], [-14.096, 0.905, 7.176], [-10.964, 0.905, 7.176], [-12.53, -1.808, 7.176], [-7.831, 0.905, 7.176], [-9.398, 3.617, 7.176], [-4.699, 0.905, 7.176], [-6.265, 3.617, 7.176], [-1.567, 0.905, 7.176], [-3.133, 3.617, 7.176], [-15.662, -1.808, 7.176], [-0.0, 3.617, 7.176], [-15.662, 0.0, 8.914], [-12.529, 0.0, 8.914], [-14.096, 2.713, 8.914], [-9.397, 0.0, 8.914], [-10.963, 2.713, 8.914], [-6.265, 0.0, 8.914], [-7.831, 2.713, 8.914], [-3.132, 0.0, 8.914], [-4.698, 2.713, 8.914], [0.0, 0.0, 8.914], [-1.566, 2.713, 8.914], [-15.66, 1.808, 10.656], [-12.533, 1.809, 10.651], [-14.095, -0.903, 10.654], [-9.398, 1.809, 10.645], [-10.966, -0.903, 10.647], [-6.263, 1.808, 10.647], [-7.83, -0.904, 10.649], [-3.132, 1.804, 10.651], [-4.7, 4.52, 10.649], [-0.002, 1.806, 10.654], [-1.568, 4.515, 10.653], [-14.094, 0.906, 10.655], [-10.966, 0.904, 10.65], [-12.532, -1.808, 10.654], [-7.832, 0.904, 10.645], [-9.4, 3.617, 10.646], [-4.698, 0.901, 10.649], [-6.263, 3.618, 10.646], [-1.569, 0.898, 10.652], [-3.132, 3.613, 10.655], [-15.66, -1.809, 10.653], [-0.002, 3.613, 10.653], [-15.658, -0.002, 12.387], [-12.523, 0.003, 12.401], [-14.093, 2.719, 12.416], [-9.397, 0.002, 12.379], [-10.967, 2.714, 12.378], [-6.27, 0.006, 12.387], [-7.829, 2.71, 12.371], [-3.146, -0.009, 12.397], [-4.701, 2.702, 12.384], [-0.002, -0.008, 12.38], [-1.571, 2.7, 12.41], [-15.674, 1.808, 14.064], [-12.522, 1.809, 14.067], [-14.087, -0.878, 14.089], [-9.408, 1.812, 14.009], [-10.918, -0.923, 14.039], [-6.281, 1.837, 14.092], [-7.822, -0.91, 14.109], [-3.157, 1.783, 14.061], [-4.726, 4.505, 14.033], [-17.214, -0.922, 14.066], [-1.573, 4.501, 14.043], [-14.103, 0.912, 14.063], [-10.955, 0.905, 14.097], [-12.491, -1.799, 14.1], [-7.857, 0.912, 14.091], [-9.384, 3.598, 14.02], [-4.728, 0.902, 14.105], [-6.266, 3.627, 13.989], [-1.568, 0.86, 14.065], [-3.162, 3.602, 14.096], [-15.668, -1.803, 14.075], [0.001, 3.613, 14.05], [-1.591, 2.554, 15.592], [-16.413, 1.198, 16.071], [-4.1, -0.229, 15.972], [-8.996, 1.519, 16.067], [-6.675, 3.279, 16.024], [-11.532, -0.338, 15.992], [-14.078, 2.866, 15.667], [-4.203, 2.501, 15.814], [-1.55, 5.244, 15.979], [-6.562, 0.528, 15.784], [-11.448, 2.385, 15.805], [-9.078, -1.145, 15.949], [-14.036, 0.16, 16.008], [-16.533, -1.518, 16.031], [-2.83, 3.717, 17.907], [-0.377, 0.095, 18.096], [-5.346, 1.574, 17.932], [-10.289, 3.212, 17.969], [-7.769, -0.286, 17.968], [-12.704, 1.287, 17.938], [-15.198, -0.664, 18.038], [-2.796, 1.072, 17.857], [-0.452, 2.763, 17.98], [-5.334, 4.282, 18.004], [-10.246, 0.489, 18.035], [-7.805, 2.43, 18.094], [-12.78, -1.49, 17.908], [-15.113, 2.098, 18.002], [-1.632, 1.841, 20.004], [-16.399, 1.066, 20.004], [-4.093, -0.096, 20.004], [-9.015, 1.454, 20.004], [-6.554, 3.391, 20.004], [-11.476, -0.484, 20.004], [-13.938, 3.004, 20.004], [-4.093, 2.616, 20.004], [-1.632, 4.554, 20.004], [-6.554, 0.679, 20.004], [-11.476, 2.229, 20.004], [-9.015, -1.259, 20.004], [-13.938, 0.291, 20.004], [-16.399, -1.646, 20.004], [-2.863, 3.585, 22.101], [-0.402, 0.097, 22.101], [-5.324, 1.648, 22.101], [-10.246, 3.198, 22.101], [-7.785, -0.29, 22.101], [-12.707, 1.26, 22.101], [-15.168, -0.678, 22.101], [-2.863, 0.872, 22.101], [-0.401, 2.81, 22.101], [-5.324, 4.36, 22.101], [-10.246, 0.485, 22.101], [-7.785, 2.423, 22.101], [-12.707, -1.453, 22.101], [-15.168, 2.035, 22.101]]}, "work_of_adhesion_is_capped": "The calculated work to part is larger than the metal's own work of cohesion, so the work of adhesion is the latter. The work to part is the interface's, and a margin of under about 0.1 J/m² doesn't settle which would break first.", "run_times": ["search of a film's placings with PET-MAD (155 atoms): 70 s on 16 vCPUs (AMD EPYC).", "r²SCAN+rVV10 relaxation of a slab, 5 runs (56 to 155 atoms): 54 to 688 s each on 16 vCPUs (Intel Xeon)."]}